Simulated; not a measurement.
{"formula": "RbTbP4O12", "space_group": "P2_1/c", "property": "relaxed structure and formation energy", "method": {"name": "r²SCAN", "program": "our DFT code", "known_error": "On compounds of trivalent lanthanides with 4f in the core in our tests, it missed measured volumes by 1.5% and five formation enthalpies by 0.1 eV per atom on average. Its competing phases and elements may have used any of our builds. Put on one zero, their energies agreed within 0.13 meV per atom in nine of ten, but about one magnetic run in fifty ended in another state."}, "notes": ["A learned potential took the relaxation's first steps, and DFT finished it. No distortion of lower symmetry was looked for, except any that an order of spins or orbitals brings, so the crystal may be unstable against one.", "The hull is built from a list of measured and predicted phases of these elements, in the same method. Most of those were relaxed by a learned potential and then loosely by DFT, which in a few left the potential's cell as it was.", "A label such as P1 counts that element's sites, in the structure's order.", "The formation energy is relative to bcc Rb, hcp Tb (taken without spin, though weak 5d moments would lower that metal by about 20 meV per atom in r²SCAN with 4f frozen), black P (measured enthalpies usually start from red P or else from white P, which lies higher) and O₂ molecules.", "Our list of phases has no other structure of this formula, so none was compared.", "Tb is calculated as trivalent, with its 4f electrons held in the core, so their moment and levels are left out. Its PAW file is pslibrary's, regenerated with an added f projector that was set by agreement with VASP.", "Holding 4f in the core leaves false steps in formation energy from one lanthanide to the next. In our tests against measurement, and relative to La₂O₃, the sesquioxides in plain r²SCAN are bound too weakly by 0.4 eV for each Pr, 0.25 for Nd and 0.1 for Sm, and too strongly by up to 0.1 for Tb to Er and 0.2 for Tm. Gd's and Lu's, with 4f in the valence, are 0.15 and 0.2 too weak on that scale. The steps are smaller in alloys. The energy above the hull mostly cancels these steps. A frozen 4f shell overstates the lanthanides' contraction. In our r²SCAN tests against measured cells, insulators' volumes were typically 2% too large with Pr or Nd and 1 to 2% too small with Dy to Tm, against 0.5% too large with Y, La or Lu. Tb's filled 4f level can really lie above the anions' bands, and narrow the gap greatly. Tb₂O₃'s measured optical gap is 3.8 eV (quoted by Gillen et al., arXiv:1208.0503), while in our test HSE06 gave 5.1 with Tb's 4f shell frozen.", "The gap in r²SCAN is usually too narrow, unless a real 4f level lies inside it."], "structure": {"cell": {"a": 10.315, "b": 8.901, "c": 12.785, "beta": 124.52}, "sites": [["Rb", "4e", 0.2366, 0.0651, 0.0431], ["Tb", "4e", 0.3158, 0.7276, 0.8171], ["P", "4e", 0.0248, 0.0247, 0.2782], ["P", "4e", 0.1981, 0.609, 0.0235], ["P", "4e", 0.3245, 0.1716, 0.3651], ["P", "4e", 0.3881, 0.0934, 0.7414], ["O", "4e", 0.0376, 0.5478, 0.8992], ["O", "4e", 0.0711, 0.586, 0.7172], ["O", "4e", 0.1339, 0.5934, 0.3033], ["O", "4e", 0.1546, 0.1562, 0.3421], ["O", "4e", 0.162, 0.711, 0.0961], ["O", "4e", 0.2663, 0.0486, 0.5962], ["O", "4e", 0.2778, 0.2089, 0.7543], ["O", "4e", 0.2989, 0.666, 0.9833], ["O", "4e", 0.3694, 0.0295, 0.3322], ["O", "4e", 0.4249, 0.5393, 0.3246], ["O", "4e", 0.4286, 0.243, 0.4916], ["O", "4e", 0.4792, 0.679, 0.7443]], "relaxed_in": "r²SCAN", "before_relaxation": {"source": "a measured one from the Crystallography Open Database", "space_group": "P2_1/c", "cell": {"a": 10.322, "b": 8.907, "c": 12.787, "beta": 124.61}, "sites": [["Rb", "4e", 0.2342, 0.0669, 0.0424], ["Tb", "4e", 0.3163, 0.7275, 0.8173], ["P", "4e", 0.0244, 0.0255, 0.2774], ["P", "4e", 0.1973, 0.6079, 0.0229], ["P", "4e", 0.3232, 0.1725, 0.3637], ["P", "4e", 0.3868, 0.0934, 0.7409], ["O", "4e", 0.0373, 0.5471, 0.8983], ["O", "4e", 0.0692, 0.5852, 0.7153], ["O", "4e", 0.134, 0.5934, 0.304], ["O", "4e", 0.1539, 0.1572, 0.3414], ["O", "4e", 0.16, 0.7108, 0.094], ["O", "4e", 0.2648, 0.0485, 0.5966], ["O", "4e", 0.2769, 0.2075, 0.7535], ["O", "4e", 0.2986, 0.6644, 0.9839], ["O", "4e", 0.3677, 0.0314, 0.3302], ["O", "4e", 0.4248, 0.5383, 0.324], ["O", "4e", 0.4274, 0.2438, 0.49], ["O", "4e", 0.4814, 0.679, 0.7454]]}}, "values": {"formation_energy_eV_per_atom": -2.677, "energy_above_hull_meV_per_atom": 0, "band_gap_eV": 6.42, "gap_is_direct": false, "least_direct_gap_eV": 6.43, "density_g_per_cm3": 3.85, "volume_Å3_per_atom": 13.43, "magnetic_order_without_4f_moments": "none", "dimensions_of_bonding": 3, "is_polar": false, "nearest_neighbours_Å": {"P–O": 1.48, "Tb–O": 2.3, "Rb–O": 2.9}, "neighbours": {"Rb": "13 O at 2.90 to 3.77 Å [1 more O at 3.97 Å]", "Tb": "8 O at 2.30 to 2.44 Å [TbO₈ square antiprism]", "P1, P2, P3 and P4": "4 O at 1.48 to 1.61 Å", "O1": "2 P at 1.61 Å (124° apart)", "O2": "1 P at 1.49 Å, 1 Tb at 2.44 Å and 2 Rb at 3.04 and 3.74 Å", "O3, O9, O10, O11 and O12": "1 P at 1.48 to 1.49 Å, 1 Tb at 2.34 to 2.39 Å and 1 Rb at 2.90 to 3.21 Å", "O4, O6 and O7": "2 P at 1.59 to 1.61 Å (129 to 134° apart) and 1 Rb at 3.20 to 3.48 Å", "O5": "1 P at 1.49 Å, 1 Tb at 2.39 Å and 1 Rb at 3.40 Å", "O8": "1 P at 1.48 Å and 1 Tb at 2.30 Å"}, "shortest_distances_of_other_pairs_Å": {"Rb–P": 3.5}, "lowest_mixture_of_other_formulas": [{"formula": "TbP3O9", "space_group": "C222_1", "share_of_atoms": 0.722, "formation_energy_eV_per_atom": -2.731, "structure_is_by_analogy": true}, {"formula": "RbPO3", "space_group": "P2_1/c", "share_of_atoms": 0.278, "formation_energy_eV_per_atom": -2.446, "structure_is_from": "the Materials Project"}], "energy_above_that_mixture_meV_per_atom": -25}, "measured": ["Measured at 298 K: a = 10.322 Å, b = 8.907 Å, c = 12.787 Å and β = 124.61° (Khlissa and Férid, Acta Crystallographica E, 2006; COD 2211650). The relaxed volume is the same. In the measured cell, the relaxed fractional coordinates put every atom within 0.03 Å of its measured place.", "Measured: volume 13.44 Å³/atom (298 K, diffraction)."], "notes_on_the_results": {"notes": ["Through its 8 O, Tb shares corners with 8 P. Through its 4 O, each P shares corners with 2 Tb and 2 P (P–O–P 124 to 134°). That count leaves out Rb.", "The relaxed crystal is itself among the listed phases, one from the Materials Project, and the Materials Project or the COD lists a sample in its space group.", "No moments survive from a start with parallel spins.", "The band gap is indirect, from a point near k = (0.15, 0.26, −0.39) to Γ. At their nearest, the two edges' k-points lie 0.26 Å⁻¹ apart. The least direct gap lies at Γ. Here k is in the reciprocal axes of the conventional cell."]}, "run_times": {"relaxation_and_ground_state": ["The learned potential PET-OMat, first guess at the structure, which DFT may not use (72 atoms): 14 s on 4 vCPUs (Intel Xeon).", "Our DFT code, r²SCAN single point, 2 runs (72 atoms): 29 s (18 k-points, spin-polarised) and 45 s (48 k-points) on 16 vCPUs (Intel Xeon).", "Our DFT code, r²SCAN relaxation (72 atoms, 18 k-points, 7 steps): 56 s on 16 vCPUs (Intel Xeon).", "Our DFT code, r²SCAN single point with band energies, 2 runs (72 atoms, 18 k-points): 33 s (bands at 20 k-points) and 69 s (bands at 50 k-points) on 16 vCPUs (Intel Xeon).", "Together these used 63 vCPU-minutes."]}}